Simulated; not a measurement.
{"fragment": "CH3N(CH2)CH2", "formula": "C3H7N", "face": "NiAl(100)", "about": "Part of a network of reactions for the thermal atomic layer deposition of NiAl on itself. The slab was cut from the crystal at rev-vdW-DF2's lattice (a = 2.881 Å), and is 8.6 Å thick, with its lowest 57% of atoms held and Al outermost. In rev-vdW-DF2 its surface energy is 26% above that of the lowest face that was tried, (110), at chemical potentials midway between those of the film's equilibria with its two neighbouring solids. In rev-vdW-DF2's tests of this slab with Cl, CO and an adatom, a finer k-mesh than the energies' moved an energy of adsorption by up to 0.02 eV (1.4%), a wider cell (where the site was the same) by 0.007 eV (0.4%), and more held layers by 0.03 eV (1.9%), where the percentages are of those energies' mean size.", "method": "Plane-wave PAW DFT. rev-vdW-DF2 made the structures and vibrations, from starts that learned potentials proposed, and r²SCAN+rVV10, optB88-vdW and RPBE are single points on those structures. optB88-vdW is close kin to rev-vdW-DF2, so their agreement shows little, and RPBE has no dispersion, so it binds large fragments too weakly. A star marks what is adsorbed. Each fragment is alone in its cell on a clean face, where a film that grows is crowded and rough. Energies are electronic, with no zero-point energy unless they say so. The slab is Al48Ni36, with its lowest 48 atoms held, in a cell of 1.00 nm² by 25 Å, with a dipole correction. Its k-mesh is 2×2 shifted for structures and 3×3 shifted for energies, which are extrapolated from a Gaussian smearing of 0.2 eV. Each energy had a search for lower electronic states. rev-vdW-DF2's also tested for a magnet, and the other methods have spin only where it found one. Free molecules and solids were relaxed in rev-vdW-DF2 too, in cells and meshes of their own, and each method has one cutoff for them and the slab. Atoms count as bonded within 1.22 times the sum of their covalent radii plus 0.1 Å, and hollows of different stacking aren't told apart. Wavenumbers are with the slab held still, so by the reduced mass the stretch of a bond to one of its atoms is too low, by up to about half where that atom is much the lighter.", "search": "The learned potential PET-MAD relaxed 112 starts, which were made by docking it at random sites. It then tried 64 changes to the lowest. Another learned potential relaxed 144 more starts. DFT relaxed 2 of the proposed structures.", "known_errors": ["Against 9 binding energies of H, O and small molecules on Ru, Rh and Ir, derived from measurements, the mean absolute error was 0.33 eV (29% of the mean size) in rev-vdW-DF2, 0.49 (43%) in r²SCAN+rVV10, 0.33 (29%) in optB88-vdW and 0.29 (25%) in RPBE. In rev-vdW-DF2, all of them were too strong. RPBE's error is mostly that of NH₃ and two alkanes, which it binds too weakly or not at all. In rev-vdW-DF2, 7 differences between them of over 0.2 eV (0.61 on average) were 25% off, and 100% had the right sign. So rev-vdW-DF2 missed our pass mark (0.2 eV and 25%, with differences under 50% off and 85% right in sign). Trends between faces are barely tested. No measured case had a halogen, a precursor or a large ligand, or was on Mo or a compound.", "A random 75 early fragments were searched again, about three times as hard and from another seed. In rev-vdW-DF2 that found a state over 0.1 eV lower (3% of a mean formation energy) in 6 of them, by at most 0.8 eV. The larger ones among them had had about 50 to 65 starts on PET-MAD, where later ones have 112."], "formation_energy_eV": {"reaction": "3 CH4(g) + NH3(g) → CH3N(CH2)CH2* + 4 H2(g)", "rev-vdW-DF2": 1.11, "r²SCAN+rVV10": 1.34, "optB88-vdW": 0.99, "RPBE": 2.59, "range": "1.60 eV, 106% of their mean size (0.35 eV without RPBE)", "signs": "agree"}, "in_rev-vdW-DF2": {"bonded": "C to 1 Al (×2); N to 1 Al", "bonds_to_the_slab_Å": {"C1–Al(s)": [2.05], "N4–Al(s)": [2.03], "C5–Al(s)": [2.05]}, "own_bonds_Å": {"C1–N4": 1.52, "N4–C5": 1.52, "N4–C8": 1.49}, "bader_charge_e": -1.55, "bader_charges_e": {"C1": -0.37, "N4": -1.13, "C5": -0.37, "C8": 0.29}, "work_function_eV": {"clean": 4.22, "with_it": 3.66}, "largest_move_of_a_slab_atom_Å": 0.16, "poses_and_their_eV_above_it_on_the_structures_mesh": [["C to 1 Al (×2); N to 1 Al", 0.0], ["C to 1 Al (×2); N to 1 Al", 0.63]], "structure_Å": "C1 0.00 0.00 1.97; H2 -0.47 -0.88 2.44; H3 0.79 0.35 2.65; N4 -1.08 1.08 1.89; C5 -0.48 2.48 1.97; H6 -1.25 3.12 2.44; H7 0.39 2.45 2.65; C8 -2.06 0.88 2.99; H9 -2.51 -0.11 2.90; H10 -1.55 0.98 3.97; H11 -2.85 1.64 2.91; Al(s) 0.61 -0.58 0.10; Al(s) -1.79 0.94 0.00; Al(s) -0.14 3.24 0.10"}, "run_times": ["a search for a fragment's poses with the learned potential PET-MAD (95 atoms): 596 s on 16 vCPUs (AMD EPYC).", "relaxations with a learned potential, and not DFT (95 atoms): 22 s on one shared H100.", "rev-vdW-DF2 relaxation of a slab, 3 runs (84 to 95 atoms): 53 to 245 s each on 16 vCPUs (Intel Xeon).", "rev-vdW-DF2 single point on a slab, with a search for lower electronic states, 3 runs (84 to 95 atoms): 25 to 535 s each on 16 vCPUs (AMD EPYC, Intel Xeon).", "r²SCAN+rVV10 single point on a slab, with a search for lower electronic states, 2 runs (84 to 95 atoms): 214 to 261 s each on 16 vCPUs (AMD EPYC, Intel Xeon).", "optB88-vdW single point on a slab, with a search for lower electronic states, 2 runs (84 to 95 atoms): 37 to 82 s each on 16 vCPUs (AMD EPYC, Intel Xeon).", "RPBE single point on a slab, with a search for lower electronic states, 2 runs (84 to 95 atoms): 58 to 158 s each on 16 vCPUs (Intel Xeon).", "rev-vdW-DF2 force constants of an adsorbate by finite differences in the DFT code, 2 runs (95 atoms): 621 to 2,150 s each on 16 vCPUs (AMD EPYC, Intel Xeon)."]}